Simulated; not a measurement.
{"formula": "Na3IrBr6", "space_group": "P2_1/c", "property": "electric field gradients and quadrupole couplings", "method": {"name": "r²SCAN+rVV10", "program": "dft", "known_error": "These runs use's own PAW data, which differ from the ground state's."}, "notes": ["The gradients are for atoms at rest. Vzz is the tensor's principal value of largest size. A coupling is the size of eQVzz/h, for the isotope's tabulated quadrupole moment Q (Stone, IAEA, INDC(NDS)-0833, 2021). A site's number counts its element's sites in the structure's order.", "Spin–orbit coupling is left out, which can move the gradients at and beside Ir. In our tests it moved some heavy elements' by next to nothing, and Bi's in Bi₂Se₃ by over half.", "The remaining notes are on the crystal's structure and ground state.", "In our tests on compounds of Rh, Ir, Pd, Pt or Au with oxygen or a halogen, the gap in r²SCAN+rVV10 was typically 30 to 50% narrower than HSE06's, which may itself be too wide."], "caution": "Some of these results are doubtful; see the notes after them.", "structure": {"cell": {"a": 6.863, "b": 7.374, "c": 12.195, "beta": 123.77}, "sites": [["Na", "2a", 0, 0, 0], ["Na", "4e", 0.2099, 0.0986, 0.7478], ["Ir", "2d", 0.5, 0, 0.5], ["Br", "4e", 0.1364, 0.1701, 0.4355], ["Br", "4e", 0.277, 0.7078, 0.4334], ["Br", "4e", 0.4086, 0.0414, 0.2719]], "relaxed_in": "r²SCAN+rVV10", "starting_structure": "a calculated one from the Alexandria database"}, "values": {"sites": {"Na1": {"Vzz_1e21_V_per_m2": -0.16, "asymmetry": 0.82, "isotope": "23Na", "quadrupole_coupling_size_MHz": 0.403, "highest_NQR_line_MHz": 0.223}, "Na2": {"Vzz_1e21_V_per_m2": 0.49, "asymmetry": 0.91, "isotope": "23Na", "quadrupole_coupling_size_MHz": 1.24, "highest_NQR_line_MHz": 0.701}, "Ir": {"Vzz_1e21_V_per_m2": 1.3, "asymmetry": 0.77, "Vzz_axis": "towards a neighbouring Br", "isotope": "191Ir", "quadrupole_coupling_size_MHz": 25.7, "highest_NQR_line_MHz": 14.0}, "Br1": {"Vzz_1e21_V_per_m2": 38.2, "asymmetry": 0.1, "isotope": "79Br", "quadrupole_coupling_size_MHz": 285, "highest_NQR_line_MHz": 143}, "Br2": {"Vzz_1e21_V_per_m2": 40.5, "asymmetry": 0.07, "isotope": "79Br", "quadrupole_coupling_size_MHz": 302, "highest_NQR_line_MHz": 151}, "Br3": {"Vzz_1e21_V_per_m2": 39.4, "asymmetry": 0.2, "isotope": "79Br", "quadrupole_coupling_size_MHz": 294, "highest_NQR_line_MHz": 148}}}, "ground_state": {"method": "r²SCAN+rVV10", "program": "dft", "energy_above_hull_meV_per_atom": 58, "magnetic_order": "none"}, "notes_on_the_results": {"notes": ["By Löwdin's projections in the DFT code, Ir's d orbitals hold 7.78 electrons, and dxy + dx²−y² − (dxz + dyz)/2 − dz² is +0.01, with z along the axis of Vzz. These counts move charge from anions to cations, so they compare only between sites with like neighbours, and to about 0.03 electron. A positive imbalance makes Vzz more positive, but uneven p orbitals, which aren't counted, often outweigh it.", "The gradient at Ir is less sure than the known error says.", "Where the asymmetry is near 1, Vzz's sign and axis say little."]}, "run_times": {"this_property": ["r²SCAN+rVV10 single point with electric field gradients (20 atoms, 72 k-points): 54 s on 4 vCPUs (Intel Xeon).", "r²SCAN+rVV10 single point (20 atoms, 72 k-points): 30 s on 16 vCPUs (Intel Xeon).", "Together these used 12 vCPU-minutes."]}}